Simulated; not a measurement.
{"formula": "TlTaS3", "space_group": "Pnma", "property": "surface energy and band edges", "of": {"face": "(1 0 1)", "termination": "S, with Tl at 0.89 Å beneath it as cut"}, "method": {"name": "r²SCAN on a slab, with HSE06 for the band edges that are marked so", "program": "dft", "known_error": "In our tests on ten faces, ionisation energies were on average 0.4 eV off in HSE06 and 0.8 in r²SCAN, and up to 1.1 and 1.7 too low (MgO), and seven faces' affinities 0.3 and 0.4 eV off on average, and up to 0.9 and 1.2; the surface energy is untested."}, "notes": ["The cut breaks 16.5 Tl–S (3.14 to 3.43 Å) bonds per nm², for the two new faces together.", "The slab is bare and stoichiometric. A learned potential (PET-OMat) chose its cut and starting positions, from which r²SCAN relaxed it, with its middle held. A reconstruction may have been missed."], "caution": "Some of these results are doubtful; see the notes after them.", "structure": {"cell": {"a": 9.34, "b": 3.519, "c": 14.456}, "sites": [["Tl", "4c", 0.0253, 0.25, 0.1726], ["Ta", "4c", 0.3389, 0.25, 0.9305], ["S", "4c", 0.2461, 0.25, 0.7875], ["S", "4c", 0.3082, 0.25, 0.5], ["S", "4c", 0.479, 0.25, 0.0982]], "relaxed_in": "r²SCAN", "starting_structure": "a measured one from the Crystallography Open Database", "slab": {"atoms": 60, "thickness_A": 23.5, "surface_cell": {"a": 3.52, "b": 17.21, "gamma": 90.0}}}, "values": {"surface_energy_J_per_m2": 0.18, "ionisation_energy_eV": 5.77, "electron_affinity_eV": 5.04, "ionisation_energy_hse06_eV": 5.97, "electron_affinity_hse06_eV": 4.87, "gap_at_face_eV": 0.72, "tensile_surface_stress_averaged_over_directions_N_per_m": 0.3, "outer_atoms_move_out_from_slab_middle_A": {"S": 0.06}}, "ground_state": {"method": "r²SCAN", "program": "dft", "energy_above_hull_meV_per_atom": 0, "magnetic_order": "none"}, "notes_on_the_results": {"notes": ["Those differ slightly, which adds to the error of any difference between the runs, and can by itself fail a check.", "The values leave out spin–orbit coupling, which takes the crystal's gap from 0.72 to 0.73 eV, and can move both band edges.", "Another cut of this face gives 0.23 J/m².", "The remaining notes are on the crystal's structure and ground state.", "Without spin–orbit coupling, a narrow gap in r²SCAN of a compound of Sb, Te, Hg or Tl can be too wide as well as too narrow."]}, "run_times": {"this_property": ["The learned potential PET-OMat, first guess at the structure, which DFT may not use (20 atoms): 12 s on 4 vCPUs (AMD EPYC).", "The learned potential PET-OMat, screening and relaxations of candidate slabs, 3 runs (at most 128 atoms): from 68 s (1 face) to 5.7 min (14 faces) on 16 vCPUs, summing to 9.2 min.", "r²SCAN relaxation in a fixed cell, 8 runs (cell with vacuum, 7 steps): from 23 s (20 atoms, 21 k-points) to 2.8 min (60 atoms, 14 k-points) on 16 vCPUs, summing to 11 min.", "r²SCAN single point, 7 runs: from 22 s (20 atoms, 72 k-points) to 46 s (40 atoms, 5 k-points, cell with vacuum) on 4 vCPUs (Intel Xeon), summing to 3.8 min.", "r²SCAN single point, 8 runs (cell with vacuum): from 27 s (40 atoms, 10 k-points) to 76 s (60 atoms, 16 k-points) on 16 vCPUs (Intel Xeon), summing to 6.0 min.", "r²SCAN single point with band energies, 4 runs (bands at 23 k-points, cell with vacuum): from 72 s (40 atoms, 24 k-points) to 3.5 min (60 atoms, 16 k-points) on 16 vCPUs (Intel Xeon), summing to 8.6 min.", "r²SCAN single point with band energies, 2 runs (20 atoms, bands at 1 k-point): 20 s (32 k-points) and 20 s (48 k-points) on 4 vCPUs (Intel Xeon).", "HSE06 single point with band energies (20 atoms, 32 k-points, bands at 3 k-points): 24 s on 32 vCPUs (Intel Xeon).", "HSE06 single point (20 atoms, 32 k-points): 76 s on 32 vCPUs (AMD EPYC).", "HSE06 single point, 4 runs (cell with vacuum): from 41 s (20 atoms, 10 k-points) to 4.1 min (40 atoms, 10 k-points) on 16 vCPUs (Intel Xeon), summing to 8.8 min.", "Together these used 13 vCPU-hours.", "These runs were for 4 cuts of its faces together."]}}